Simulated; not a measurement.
{"formula": "Cu3TaS4", "space_group": "P-43m", "property": "point defect", "of": {"defect": "interstitial Ta"}, "method": {"name": "r²SCAN supercell at one k-point, searched from several starting structures in PBEsol, corrected for its size, and set against HSE06's band edges", "program": "VASP 6.6.1, with our DFT code for the band edges and the permittivity, and pydefect 0.10.1 for the correction"}, "notes": ["The remaining notes are on the crystal's structure and ground state.", "r²SCAN puts Cu's and Ag's filled d levels too high, so such a compound's gap is typically 0.6 to 1.1 eV too narrow, and can close."], "caution": "Some of these results are doubtful; see the notes after them.", "values": {"host_band_gap_eV": 2.92, "stable_charges": [3, 2, 1, 0, -1], "transition_levels": [{"charges": "+3/+2", "above_valence_band_eV": 0.23, "below_conduction_band_eV": 2.69}, {"charges": "+2/+1", "above_valence_band_eV": 0.89, "below_conduction_band_eV": 2.03}, {"charges": "+1/0", "above_valence_band_eV": 2.06, "below_conduction_band_eV": 0.86}, {"charges": "0/-1", "above_valence_band_eV": 2.69, "below_conduction_band_eV": 0.23}], "formation_energy_with_fermi_level_at_valence_band_top_eV": {"+3": 2.63, "+2": 2.86, "+1": 3.75, "0": 5.81, "-1": 8.49, "-2": 11.77}, "formation_energy_with_fermi_level_in_mid_gap_eV": 5.21, "growth_for_these_energies": {"favours_the_defect": "most", "chemical_potentials_from_elements_at_0_K_eV": {"Ta": -1.9}, "in_equilibrium_with": ["elemental Cu", "solid Cu₂Ta₃S₆ from the Materials Project"]}, "opposite_growth": {"chemical_potentials_from_elements_at_0_K_eV": {"Ta": -4.07}, "in_equilibrium_with": ["elemental S", "solid CuS from the Materials Project"], "adds_to_formation_energy_eV": 2.17}, "unpaired_electrons": {"+3": 0, "+2": 1, "+1": 0, "0": 1, "-1": null}, "capture_of_a_carrier": {"charge_before": 2, "captures": "electron", "zero_phonon_line_eV": 2.03, "relaxation_energy_eV": 0.28, "mean_phonon_energy_meV": 14, "huang_rhys_factor": 19.6, "classical_barrier_to_nonradiative_capture_eV": 2.77, "emission_peak_if_radiative_eV": 1.75, "emission_width_at_300_K_eV": 0.29}}, "structure": {"cell": {"a": 5.493}, "sites": [["Cu", "3c", 0, 0.5, 0.5], ["Ta", "1b", 0.5, 0.5, 0.5], ["S", "4e", 0.2576, 0.2576, 0.2576]], "relaxed_in": "r²SCAN", "starting_structure": "a calculated one from the Materials Project"}, "ground_state": {"method": "r²SCAN", "program": "our DFT code", "energy_above_hull_meV_per_atom": 0, "magnetic_order": "none"}, "notes_on_the_results": {"notes": ["Charges from +3 to −3 were calculated, in a supercell of 48 atoms whose images lie 9.5 Å apart. There, at one mean-value k-point, away from Γ, VASP relaxed 23 defect structures with PBEsol, and then, with r²SCAN, the best at each charge that the defect held. A relaxation stops, often at its first step in the second functional, once it is predicted to gain under 4 meV more in the first or 8 meV in the second, and that gain is counted. One that runs out of steps may have up to 50 meV left. The size correction (after Kumagai and Oba) uses a static permittivity of 6.1.", "Aligned by the mean electrostatic potential, HSE06's valence-band top lies 0.64 eV below r²SCAN's, and its conduction-band bottom 0.18 eV above r²SCAN's, whose gap is 2.10 eV with the supercell's settings. These values leave out spin–orbit coupling, which narrows the ground state's gap by 0.05 eV. Unless it is said below, a deep level stays put while those edges move, so its depth changes by that edge's shift.", "At a charge of +3, it has 6 S at 2.57 to 2.65 Å, 3 Cu at 2.69 Å and 1 Ta at 2.69 Å. At a charge of +2, with one unpaired electron and 71% of the atoms' spin on one Ta, it has 5 S at 2.46 to 2.65 Å, 3 Cu at 2.68 to 2.85 Å and 1 Ta at 2.84 Å. At a charge of +1, it has 5 S at 2.42 to 2.92 Å, 1 Cu at 2.51 Å and 1 Ta at 2.92 Å. At a charge of 0, with one unpaired electron and 58% of the atoms' spin on one Ta, it has 5 S at 2.44 to 2.90 Å, 2 Cu at 2.52 to 2.97 Å and 1 Ta at 2.96 Å. At a charge of −1, with two unpaired electrons and 44% of the atoms' spin on one Ta, it has 5 S at 2.44 to 2.60 Å, 3 Cu at 2.61 to 2.94 Å and 1 Ta at 2.94 Å.", "From its element at 0 K, whatever else that would form, it costs 1.90 eV less.", "At a charge of +2 the defect can capture an electron from the conduction-band bottom, which frees 2.03 eV. The atoms then move, by 6.2 amu^½ Å in mass-weighted distance, and give 0.28 eV to phonons, so the emission peaks at 1.75 eV. By the forces that set off that motion, the phonons' mean energy is 14 meV, and so the Huang–Rhys factor is 20. That makes the band 0.15 eV wide at half its height in the cold, and 0.29 eV at 300 K. The two states' parabolas cross 2.8 eV up, which is the classical barrier to capture without light. Any error in HSE06's gap passes into these energies. Stiff modes rule the phonons' mean energy, so the Huang–Rhys factor is a lower bound. This isn't the light of a transition within Ta's own d or f shells, which wasn't calculated. In our tests in GaN, this method's emission peaks were 0.15 to 0.9 eV too low.", "Where Ta has a partly filled d or f shell, its levels are less sure, since r²SCAN misplaces such a shell. The spin isn't settled, since with no unpaired electrons the charge of −1 lies only about 0.01 eV higher than with two. That near the valence-band top, and at so high a charge, (+3/+2) may not lie in the gap at all, given the error of the correction for the cell's size.", "With the Fermi level at the valence-band top, the formation energy is 15.66 eV at a charge of −3. By these runs that charge is never stable, and in a larger cell the defect may not keep it.", "The size correction reaches 2.8 eV, so the energy at a charge of +3 is less sure. The level (+3/+2) lies inside r²SCAN's own valence band, and would leave the gap if it moved with that edge to HSE06's. Each charge's spin was chosen at a k-point that splits degenerate levels, and in PBEsol unless another came close there, so a higher one may be the true one. Only its likeliest places were calculated, so a lower one may have been missed. Only the nearest neighbours are listed, so longer bonds may be left out. HSE06 often makes so wide a gap too narrow, by a few tenths of an eV or, in the widest, by over 2 eV, so levels may lie further from one edge or both than is given, and one just inside the true gap may be missed. The edges' error also passes into the formation energies of charged states, and of those with a shallow or localised carrier."], "on_the_method": {"known_error": "This sort of defect wasn't checked systematically, but donors' levels deeper than 0.1 eV were 0.4 eV from measured ones on average, and anion vacancies' 0.6 eV; formation energies were 0.5 eV off for Schottky and Frenkel pairs, nearly all in halides, and a like calculation of neutral oxygen vacancies was 0.8 eV off."}}, "run_times": {"this_property": ["Our DFT code, r²SCAN single point (8 atoms, 54 k-points): 5 s on 4 vCPUs (AMD EPYC 9R45).", "Our DFT code, HSE06 single point with band energies (8 atoms, 54 k-points, bands at 4 k-points): 18 s on 16 vCPUs (AMD EPYC).", "Our DFT code, r²SCAN single point with band energies (8 atoms, 108 k-points, bands at 4 k-points): 3 s on 4 vCPUs (AMD EPYC).", "Our DFT code, r²SCAN DFPT Γ-point phonons, permittivity and Born charges with their ground state (8 atoms, 5×5×5 k-mesh, further k-points of its own for the field's response): 19 s on 16 vCPUs (AMD EPYC).", "pydefect, finite-size charge corrections, 31 runs: 1 to 3 s each on 4 vCPUs, summing to 62 s.", "Its runs, timed or not, include those on the perfect crystal, and any on an element, but not those behind its hull of competing phases."]}}